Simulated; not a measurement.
{"formula": "Ag2V4O11", "space_group": "C2/m", "property": "lattice thermal conductivity", "of": {"temperature_K": 600}, "method": {"name": "the phonons' Boltzmann equation with three-phonon, four-phonon and isotope scattering, and wave-like tunnelling between branches, on forces from r²SCAN", "program": "The DFT code, phono3py 4.13 and FourPhonon 1.3, with our own scripts for the force constants", "known_error": "In our tests near 300 K, some in PBEsol, crystals that were too anharmonic for this method or had imaginary modes came out at 0.3 to 4 times the measured value."}, "notes": ["An element's sites are numbered in the order in which the structure lists them.", "Wavevectors q are in the reciprocal axes of the conventional cell.", "The remaining notes are on the crystal's structure and ground state.", "r²SCAN puts Cu's and Ag's filled d levels too high, so such a compound's gap is typically 0.8 to 1.5 eV too narrow, and can close."], "caution": "Some of these results are doubtful; see the notes after them.", "structure": {"cell": {"a": 15.271, "b": 3.542, "c": 9.449, "beta": 127.24}, "sites": [["Ag", "4i", 0.1172, 0, 0.7261], ["V", "4i", 0.1461, 0, 0.15], ["V", "4i", 0.3663, 0, 0.5776], ["O", "2a", 0, 0, 0], ["O", "4i", 0.1652, 0, 0.4092], ["O", "4i", 0.1782, 0, 0.0172], ["O", "4i", 0.3187, 0, 0.3584], ["O", "4i", 0.3465, 0, 0.7819], ["O", "4i", 0.5005, 0, 0.3119]], "relaxed_in": "r²SCAN", "starting_structure": "a measured one from the Crystallography Open Database"}, "values": {"conductivity_W_per_m_K": null}, "ground_state": {"method": "r²SCAN", "program": "dft", "energy_above_hull_meV_per_atom": 4, "magnetic_order": "none"}, "notes_on_the_results": {"notes": ["The conductivity isn't settled, since at 600 K the calculated widths of its phonons are on average 14.1% of their frequencies, and we trust this perturbation theory only up to 8%. The fitted force constants give no imaginary phonon.", "The solution itself came to 1.47 W/(m K), as a mean over directions. That and the figures below may be far off, and count as no values. In our tests, crystals that were too anharmonic mostly came out at 0.4 to 0.9 times their measured conductivities, but CuI at 4 times. The force constants were fitted to the forces in 82 randomly displaced supercells, with Born charges found by perturbation theory with r²SCAN.", "By direction, the solution came to 1.01 W/(m K) along a, 2.19 along b and 0.97 along c, and its principal values are 0.91, 1.30 and 2.19. The lowest lies 22° from c.", "The heat capacity is 3.17 MJ/(m³ K). In displacements as large as classical thermal motion's, the cubic forces are 22% of the harmonic ones. The strongest bonds set that figure, which says little of a loosely held atom. Over all the modes, most of which carry little heat, the phonons' widths are on average 14.1% of their frequencies. Four-phonon collisions make 25% of the scattering of those that carry the heat.", "Half of the heat is carried by phonons below 161 cm⁻¹, and nine tenths below 623, in a spectrum that reaches 1022. Half is carried by free paths of over 0.73 nm, in modes that hold 4.3% of the heat capacity. Half is carried by phonons that are faster than 2.5 km/s, and half by those that live longer than 0.19 ps. These medians follow whichever modes still carry the heat, so more scattering can raise them. Those figures are of the mean over directions. In the worst one, half of the heat is carried by modes that hold 0.39% of the heat capacity, and the carriers' velocities have a median component that way of 1.4 km/s, and their lifetimes a median of 1.0 ps. In the best, those are 3.7%, 2.7 km/s and 0.16 ps.", "By frequency, in steps of 100 cm⁻¹ from zero, the shares of the heat are 41, 12, 5, 16, 7, 5, 5 and 6%, with 3% above 800. By branch, counted from the lowest at each wavevector, the first 6 carry 11, 14, 7, 4, 1 and 1%, and the other 45 together 61%.", "These are the 8 modes with the largest shares of the heat on this mesh of 450 wavevectors, each with its number of equivalent wavevectors, its frequency, speed and lifetime, and their joint share: branch 2 at q = (0, 1/15, 0), ×2, 21 cm⁻¹, 3.2 km/s, 12 ps, 2.6%; branch 2 at q = (0, 0, 1/5), ×2, 28 cm⁻¹, 2.8 km/s, 9.7 ps, 2.2%; branch 1 at q = (0, 0, 1/5), ×2, 21 cm⁻¹, 2.1 km/s, 13 ps, 1.8%; branch 42 at q = (1/3, 1/15, −1/5), ×4, 618 cm⁻¹, 26 km/s, 0.10 ps, 1.8%; branch 2 at q = (1/3, 0, 0), ×2, 27 cm⁻¹, 3.0 km/s, 5.8 ps, 1.6%; branch 2 at q = (1/3, 0, −1/5), ×2, 17 cm⁻¹, 2.2 km/s, 11 ps, 1.5%; branch 1 at q = (1/3, 1/15, −1/5), ×4, 25 cm⁻¹, 2.2 km/s, 6.3 ps, 1.4%; branch 1 at q = (1/3, 0, 0), ×2, 23 cm⁻¹, 2.4 km/s, 7.2 ps, 1.2%. The modes nearest Γ also stand for the longer waves that the mesh misses, so their shares, and those of the lowest frequencies, depend on the mesh. The four-phonon rates are sampled at random, so the lifetime and share of a mode that is scattered mostly that way can be far off.", "It would be 17% higher without four-phonon scattering, the same with one isotope of each element, and the same by relaxation times, which treat every collision as resisting the flow. Tunnelling between modes gives 59% of it, or 0.86 W/(m K), which is left out of the shares of the heat above. Our own correction for the longest sound waves, which phono3py's mesh samples poorly, gives 4% of the conductivity. In grains of 100 nm, whose walls scatter every phonon, it is 1.44 W/(m K), or 98% as much. Of the heat in those grains, tunnelling aside, half is carried below 181 cm⁻¹ and nine tenths below 632, and the lowest three branches carry 29%. With the bulk crystal's tunnelling, the conductivity within such a grain is 0.99 W/(m K) along a, 2.16 along b and 0.94 along c. Tunnelling isn't calculated again for the mean values without four-phonon scattering, with one isotope of each element and in grains, but is held at 0.86 W/(m K).", "By the fitted force constants, the lowest optical mode at Γ is 48 cm⁻¹, with 90% of its kinetic energy on Ag; and the lowest mode of the waves that double the cell, at q = (1, 0, 1/2), is 33 cm⁻¹, with 42% of its kinetic energy on Ag, 32% on V (16% on V2 and 16% on V1) and 26% on O. Under 40 cm⁻¹ the fit can be off by tens of cm⁻¹, and can hide a weak instability.", "At 600 K its phonons are strongly damped. Heat then also shifts their frequencies, which is left out, and can change the value by a third or more.", "A separate calculation of its harmonic spectrum, by frozen waves, found no imaginary mode at its own wavevectors."]}, "run_times": {"this_property": ["Drawing of randomly displaced supercells: 3 s on 4 vCPUs (AMD EPYC).", "r²SCAN single point, 76 runs: from 10 s (51 atoms, 10 k-points) to 50 s (85 atoms, 18 k-points) on 16 vCPUs, summing to 29 min.", "r²SCAN single point, 10 runs (51 atoms, 2×2×2 k-mesh): 32 to 40 s each on 4 vCPUs (AMD EPYC), summing to 6.2 min.", "r²SCAN DFPT permittivity and Born charges with their ground state (17 atoms, 120 k-points, further k-points of its own for the field's response): 30 s on 16 vCPUs (AMD EPYC).", "phono3py and FourPhonon, phonon Boltzmann transport with three-phonon scattering and randomly sampled four-phonon processes, after a fit of force constants to given forces (17 atoms, 450 three-phonon q-points): 8.5 min on 16 vCPUs (Intel Xeon).", "Together these used 11 vCPU-hours."]}}